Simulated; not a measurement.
{"formula": "CuAlOSe", "space_group": "P4/nmm", "property": "Raman spectrum", "method": {"name": "harmonic modes at Γ, from force constants by perturbation theory in r²SCAN", "program": "The DFT code, with our own scripts for the modes and their symmetries", "known_error": "In our tests on 8 metals, half of 23 measured Raman lines were met within 2.1%, but three were 13 to 15% off; none of those crystals had an imaginary mode at Γ."}, "notes": ["Only a few kinds of bond are examined in naming a mode's motion, so it may also stretch others.", "The lines' areas aren't calculated.", "The k-points can move a metal's low modes far: in our tests a denser mesh raised one by half in one metal, and made a large imaginary one real in another.", "The remaining notes are on the crystal's structure and ground state.", "r²SCAN puts Cu's and Ag's filled d levels too high, so such a compound's gap is typically 0.6 to 1.1 eV too narrow, and can close."], "caution": "Some of these results are doubtful; see the notes after them.", "structure": {"origin_choice": 2, "cell": {"a": 3.521, "c": 8.746}, "sites": [["Cu", "2a", 0.75, 0.25, 0], ["Al", "2c", 0.25, 0.25, 0.4087], ["O", "2b", 0.75, 0.25, 0.5], ["Se", "2c", 0.25, 0.25, 0.7985]], "relaxed_in": "r²SCAN", "starting_structure": "a calculated one from the Open Quantum Materials Database"}, "values": {"lines_allowed_by_symmetry": 8, "strongest_line_cm-1": null, "strongest_line_percent_of_area": null, "strongest_line_efficiency_1e-9_per_cm_per_sr": null, "total_efficiency_1e-9_per_cm_per_sr": null, "lines": [{"frequency_cm-1": 54, "symmetry": "Eg", "kinetic_energy_and_motion": "Se 97%"}, {"frequency_cm-1": 87, "symmetry": "B1g", "kinetic_energy_and_motion": "Cu 100%"}, {"frequency_cm-1": 186, "symmetry": "A1g", "kinetic_energy_and_motion": "Se 100%"}, {"frequency_cm-1": 199, "symmetry": "Eg", "kinetic_energy_and_motion": "Cu 97%"}, {"frequency_cm-1": 295, "symmetry": "Eg", "kinetic_energy_and_motion": "Al 96%"}, {"frequency_cm-1": 322, "symmetry": "B1g", "kinetic_energy_and_motion": "O 100%"}, {"frequency_cm-1": 393, "symmetry": "A1g", "kinetic_energy_and_motion": "Al 100%"}, {"frequency_cm-1": 664, "symmetry": "Eg", "kinetic_energy_and_motion": "O 97%; stretches Al–O"}], "optical_modes_by_where_symmetry_allows_them": {"Raman": "2A1g + 2B1g + 4Eg", "infrared": "3A2u + 3Eu"}}, "ground_state": {"method": "r²SCAN", "program": "dft", "energy_above_hull_meV_per_atom": 447, "magnetic_order": "none"}, "notes_on_the_results": {"notes": ["In r²SCAN the crystal has no gap, so any laser would be in resonance.", "An imaginary frequency means that in r²SCAN the crystal would distort along that vibration. Moving the atoms along the vibration at 115i cm⁻¹ would lower the space group to Aem2 or Pmn2_1, or further, depending on how its components are combined.", "An imaginary mode, Eu at 115i cm⁻¹, isn't Raman-active, and so isn't among the lines.", "Its harmonic spectrum, by frozen waves, has a mode of 138i cm⁻¹ at X, so the crystal may distort at 0 K, and all of this is for the undistorted structure."]}, "run_times": {"this_property": ["r²SCAN DFPT Γ-point phonons with their ground state (8 atoms, 784 k-points): 4.3 min on 16 vCPUs (Intel Xeon)."]}}